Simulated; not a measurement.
{"formula": "CsSmCdSe3", "space_group": "Cmcm", "property": "relaxed structure and ground state", "method": {"name": "r²SCAN0", "program": "our DFT code", "in_general": "The crystal is relaxed with density functional theory in our DFT code, a plane-wave PAW code, using r²SCAN0, a hybrid of r²SCAN with a quarter of exact exchange, with spin. DFT starts from a learned potential's guess (PET-MAD or PET-OMat) where that lies near the starting structure, and from the starting structure too where the guess goes far. A few collinear magnetic orders are tried wherever a moment survives, and the relaxation keeps the starting symmetry unless such an order lowers it. All this is at 0 K, for perfectly ordered crystals, without zero-point energy, spin–orbit coupling, a Hubbard U or long-range dispersion forces. Here r²SCAN relaxes each crystal first and searches its magnetic orders. r²SCAN0 then relaxes it again on a coarser k-mesh, and its energy is corrected to the usual mesh by the change that r²SCAN shows between the two. In HSE06, where we tested it, that leaves an error of about 2 meV per atom in an insulator, and up to 20 in a metal. Where both functionals give a crystal no moments and a gap of over 0.15 eV, and r²SCAN shows that the coarser mesh displaces its structure, that is corrected in the same way.", "caveats": ["Holding 4f in the core can leave false steps in formation energy against La and Lu, which keep it in the valence. We haven't measured them in r²SCAN0. A frozen 4f shell overstates the lanthanides' contraction. In our r²SCAN tests against measured cells, insulators' volumes were typically 2% too large with Pr or Nd and 1 to 2% too small with Dy to Tm, against 0.5% too large with Y, La or Lu.", "Our PAW files hold the 4f electrons of Sm in the core, as those of a trivalent ion, so its 4f moments and levels are left out unless a method treats that shell by name."]}, "notes": ["Sm is calculated as trivalent, with its 4f electrons held in the core, so their moment and levels are left out. Its PAW file is pslibrary's, regenerated by Quantum ESPRESSO 7.5's atomic code with an added f projector that was set by agreement with VASP.", "Holding 4f in the core can leave false steps in formation energy against La and Lu, which keep it in the valence. We haven't measured them in r²SCAN0. A frozen 4f shell overstates the lanthanides' contraction. In our r²SCAN tests against measured cells, insulators' volumes were typically 2% too large with Pr or Nd and 1 to 2% too small with Dy to Tm, against 0.5% too large with Y, La or Lu."], "structure": {"cell": {"a": 4.331, "b": 16.084, "c": 11.307}, "sites": [["Cs", "4c", 0, 0.2576, 0.25], ["Sm", "4a", 0, 0, 0], ["Cd", "4c", 0, 0.5402, 0.25], ["Se", "4c", 0, 0.9413, 0.25], ["Se", "8f", 0, 0.3806, 0.5501]], "relaxed_in": "r²SCAN0", "starting_structure": "a measured one from the Crystallography Open Database", "before_relaxation": {"space_group": "Cmcm", "cell": {"a": 4.3, "b": 15.779, "c": 11.201}, "sites": [["Cs", "4c", 0, 0.2575, 0.25], ["Sm", "4a", 0, 0, 0], ["Cd", "4c", 0, 0.5407, 0.25], ["Se", "4c", 0, 0.9397, 0.25], ["Se", "8f", 0, 0.3783, 0.5488]]}}, "values": {"volume_Å3_per_atom": 32.82, "density_g_per_cm3": 5.33, "band_gap_eV": 4.0, "least_direct_gap_eV": 4.0, "magnetic_order_without_4f_moments": "none"}, "measured": ["Measured at 153 K: a = 4.300 Å, b = 15.779 Å and c = 11.201 Å (Mitchell et al., Inorganic Chemistry, 2003; COD 4313791). The relaxed volume is 3.6% larger. In the measured cell, the relaxed fractional coordinates put every atom within 0.04 Å of its measured place."], "notes_on_the_results": {"notes": ["Relaxed CsSmCdSe₃: space group Cmcm, 12 atoms in the primitive cell, 32.82 Å³ per atom, 5.33 g/cm³", "Neighbours: Cs has 8 Se (2 at 3.66, 4 at 3.84 and 2 at 3.93 Å). Sm has 6 Se (4 at 2.95 and 2 at 2.98 Å) [SmSe₆ octahedron, angles 86 to 94°]. Cd has 4 Se (2 at 2.59 and 2 at 2.69 Å) [CdSe₄ tetrahedron, angles 107 to 121°]. Se1 has 2 Cd at 2.69 Å (107° apart), 2 Sm at 2.98 Å and 2 Cs at 3.66 Å. Se2 has 1 Cd at 2.59 Å, 2 Sm at 2.95 Å and 3 Cs (2 at 3.84 and 1 at 3.93 Å). The shortest Sm–Cd distance is 3.62 Å.", "Formation energy: −1.735 eV per atom, from bcc Cs (space group Im-3m), rhombohedral Sm (space group R-3m), hcp Cd (space group P6_3/mmc) and trigonal Se (space group P3_121).", "Magnetism: no moments. Sm's 4f moment is left out, since its 4f electrons are held in the core.", "r²SCAN had relaxed the crystal to 32.94 Å³ per atom.", "Band gap (r²SCAN0): 4.00 eV, direct, at Γ. On this structure r²SCAN's gap is 2.61 eV, and direct."]}, "run_times": {"this_calculation": ["Our DFT code, r²SCAN single point, 4 runs (12 atoms): from 6 s (20 k-points) to 32 s (120 k-points) on 4 vCPUs, summing to 67 s.", "Our DFT code, r²SCAN relaxation (12 atoms, 24 k-points, 5 steps): 30 s on 4 vCPUs (Intel Xeon).", "Our DFT code, r²SCAN0 relaxation (12 atoms, 20 k-points, 4 steps): 5.6 min on 16 vCPUs (AMD EPYC).", "Our DFT code, r²SCAN single point with band energies (12 atoms, 24 k-points, bands at 49 k-points): 6 s on 16 vCPUs (AMD EPYC).", "Our DFT code, r²SCAN single point with band energies (12 atoms, 24 k-points, bands at 8 k-points): 8 s on 4 vCPUs (AMD EPYC).", "Our DFT code, r²SCAN0 single point with band energies (12 atoms, 24 k-points, bands at 1 k-point): 1.9 min on 16 vCPUs (AMD EPYC).", "Together these used 2.1 vCPU-hours."]}}